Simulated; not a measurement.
{"formula": "SrIrSb2", "space_group": "Immm", "property": "Mössbauer parameters", "of": {"nucleus": "121Sb"}, "method": {"name": "r²SCAN+rVV10", "program": "dft", "known_error": "In our tests its isomer shifts missed 16 measured ones by 0.5 mm/s on average, and its quadrupole couplings missed 83 measured ones of various elements, three of them Sb's, by 10% in the median."}, "notes": ["The parameters are for atoms at rest. Velocities are for the γ ray of 37.13 keV. The coupling is eQVzz, for the ground level's tabulated quadrupole moment Q of −543 mb (Stone, IAEA, INDC(NDS)-0833, 2021). A site's number counts its element's sites in the structure's order.", "The isomer shift is against InSb, from the density at the nucleus by a straight line that is fitted to the measured shifts of 16 sites. In our tests that line put InSb itself at +0.47 mm/s, and not at zero. How well it ranks similar crystals hasn't been tested.", "Spin–orbit coupling is left out, which can move the gradients at and beside Ir and Sb. In our tests it moved some heavy elements' by next to nothing, and Bi's in Bi₂Se₃ by over half.", "Where the asymmetry is near 1, the signs and Vzz's axis say little."], "values": {"sites": {"Sb1": {"isomer_shift_mm_per_s": -0.16, "quadrupole_coupling_mm_per_s": 7.39, "Vzz_1e21_V_per_m2": -16.9, "asymmetry": 0.91, "Vzz_axis": "along b"}, "Sb2": {"isomer_shift_mm_per_s": 1.04, "quadrupole_coupling_mm_per_s": -10.61, "Vzz_1e21_V_per_m2": 24.2, "asymmetry": 0.35, "Vzz_axis": "along c (towards a neighbouring Sb)"}, "Sb3": {"isomer_shift_mm_per_s": 0.72, "quadrupole_coupling_mm_per_s": -6.3, "Vzz_1e21_V_per_m2": 14.4, "asymmetry": 0.18, "Vzz_axis": "at 83° to its shortest bond (to Ir)"}}, "mean_isomer_shift_mm_per_s": 0.58}, "structure": {"cell": {"a": 4.742, "b": 9.405, "c": 17.706}, "sites": [["Sr", "4g", 0, 0.2455, 0], ["Sr", "4i", 0, 0, 0.2037], ["Ir", "8l", 0, 0.2464, 0.3463], ["Sb", "4i", 0, 0, 0.4196], ["Sb", "4j", 0.5, 0, 0.0811], ["Sb", "8l", 0, 0.3382, 0.2018]], "relaxed_in": "r²SCAN+rVV10", "starting_structure": "a calculated one from the Alexandria database"}, "ground_state": {"method": "r²SCAN+rVV10", "program": "dft", "energy_above_hull_meV_per_atom": 53, "magnetic_order": "none"}, "notes_on_the_results": {"notes": ["By Löwdin's projections, Sb1's valence shell holds 1.61 s and 3.39 p electrons, of which the p orbital along the axis of Vzz holds 1.23 electrons, and the two across it 1.08 each on average; Sb2's valence shell holds 1.49 s and 3.55 p electrons, of which the p orbital along the axis of Vzz holds 0.99 electrons, and the two across it 1.28 each on average; Sb3's valence shell holds 1.52 s and 3.27 p electrons, of which the p orbital along the axis of Vzz holds 1.01 electrons, and the two across it 1.13 each on average. These counts move charge from anions to cations, so they compare only between sites with like neighbours, and to about 0.03 electron. In our tests such counts followed large changes of a gradient, but not always those of about 10%. In a few test crystals an s electron was worth about −19 mm/s of shift, and a p electron +1."]}, "run_times": {"this_property": ["r²SCAN+rVV10 single point with electric field gradients, 2 runs (16 atoms): 20 s (288 k-points) and 39 s (540 k-points) on 16 vCPUs (Intel Xeon).", "r²SCAN+rVV10 single point (16 atoms, 288 k-points): 44 s on 16 vCPUs (Intel Xeon).", "Together these used 27 vCPU-minutes."]}}